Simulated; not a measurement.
{"formula": "Cs(HF)(H2PO4)", "space_group": "Pbca", "property": "spin–orbit splittings at the band edges", "method": {"name": "r²SCAN with spin–orbit coupling", "program": "dft", "known_error": "In our tests on 11 semiconductors with no atom heavier than tellurium, r²SCAN's split-off energies were typically 5% under the measured ones (in Carrier and Wei, arXiv:cond-mat/0403409), while its gaps are usually too narrow, and its spin splittings have had only one test against measurement (Sakano et al., arXiv:1205.3005)."}, "notes": ["The bands, and so the gap, were made self-consistent with spin–orbit coupling, with no atom moved.", "The crystal has an inversion, which with time reversal keeps every level twofold, so no band's spins are split.", "Coordinates of k are in the reciprocal axes of the conventional cell.", "The remaining notes are on the crystal's structure and ground state.", "The gap in r²SCAN is typically 20 to 30% too narrow, by our tests."], "values": {"r²SCAN_gap_without_the_coupling_eV": 6.38, "r²SCAN_gap_with_the_coupling_eV": 6.38, "valence_top_at": "near k = (0.33, 0, 0)", "conduction_bottom_at": "Γ", "valence_spin_splitting_meV": 0, "valence_spin_splitting_coefficient_α_eV_Å": 0, "conduction_spin_splitting_meV": 0, "conduction_spin_splitting_coefficient_α_eV_Å": 0}, "structure": {"cell": {"a": 7.887, "b": 9.505, "c": 14.742}, "sites": [["Cs", "8c", 0.2019, 0.0723, 0.1659], ["H", "8c", 0.0152, 0.6598, 0.9614], ["H", "8c", 0.0545, 0.2003, 0.8012], ["H", "8c", 0.2183, 0.4862, 0.4275], ["P", "8c", 0.1907, 0.2023, 0.4405], ["O", "8c", 0.051, 0.2085, 0.3701], ["O", "8c", 0.1129, 0.1552, 0.534], ["O", "8c", 0.1744, 0.5852, 0.4177], ["O", "8c", 0.2109, 0.6619, 0.9513], ["F", "8c", 0.0497, 0.1354, 0.7453]], "relaxed_in": "r²SCAN", "starting_structure": "a measured one from the Crystallography Open Database"}, "ground_state": {"method": "r²SCAN", "program": "dft", "energy_above_hull_meV_per_atom": 0, "magnetic_order": "none"}, "notes_on_the_results": {"notes": ["Without the coupling, neither edge is a threefold level that lies clear of the other bands, so no split-off energy is given."]}, "run_times": {"this_property": ["r²SCAN+SOC single point with band energies (80 atoms, 12 k-points, with a search for the band edges over many further k-points): 83 s on 16 vCPUs (AMD EPYC)."]}}